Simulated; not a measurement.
{"formula": "NaSr2BiO", "space_group": "P4/mmm", "property": "refractive index and optical absorption", "method": {"name": "r²SCAN with spin–orbit coupling, by independent particles, with the shift that would give HSE06's gap without the coupling, and without excitons, local fields or phonons", "program": "dft", "known_error": "In our tests it missed 15 measured gaps of compounds of Tl, Pb or Bi by 0.4 eV on average, mostly too low, and eight refractive indices were 4% too high."}, "notes": ["Each transition is smeared by 0.1 eV, which limits how well an onset is placed.", "The remaining notes are on the crystal's structure and ground state.", "The ground state's two gaps alone don't show whether spin–orbit coupling has inverted the bands.", "Without spin–orbit coupling, the gap in r²SCAN+rVV10 of a compound of Pb, Bi or Po can be far wider than the real one, as it is in PbTe and Bi₂Te₃.", "With spin–orbit coupling a gap in r²SCAN+rVV10 is usually too narrow, unless the bands are inverted, so it needn't be nearer the real one than the gap without."], "structure": {"cell": {"a": 5.087, "c": 4.819}, "sites": [["Na", "1a", 0, 0, 0], ["Sr", "2e", 0, 0.5, 0.5], ["Bi", "1c", 0.5, 0.5, 0], ["O", "1b", 0, 0, 0.5]], "relaxed_in": "r²SCAN+rVV10", "starting_structure": "a calculated one from the Alexandria database"}, "values": {"refractive_index_at_long_wavelengths": 2.91, "electronic_permittivity": 8.48, "refractive_index_at_589_nm": 3.01, "refractive_index_at_589_nm_by_polarisation": {"across c": 3.08, "along c": 2.89}, "birefringence_at_long_wavelengths": 0.403, "birefringence_at_589_nm": 0.191, "abbe_number": null, "onset_of_direct_absorption_at_1_per_μm_eV": 0.58, "onset_above_band_gap_eV": 0.13, "onset_of_direct_absorption_at_10_per_μm_eV": 1.99, "direct_absorption_at_589_nm_per_μm": 13, "efficiency_of_an_ideal_solar_cell_0.5_μm_thick_by_direct_absorption_percent": 11.5}, "ground_state": {"method": "r²SCAN+rVV10", "program": "dft", "energy_above_hull_meV_per_atom": 21, "magnetic_order": "none"}, "notes_on_the_results": {"notes": ["Every transition is moved up by 0.18 eV, which without the coupling would make the least direct gap 0.89 eV, as in HSE06. The coupling narrows r²SCAN's least direct gap by 0.44 eV, to 0.27 eV, which the shift makes 0.45 eV. It narrows r²SCAN's band gap by 0.44 eV, and the same change turns the 0.89 eV in HSE06 into 0.45 eV.", "Some polarisation reaches 1 per μm at 0.48 eV, and at 0.82 eV all of them do, a spread of 0.34 eV. By axis, it is first reached at 0.82 eV across c and 0.48 eV along c.", "Up to 7 eV, the mean ε₂, smoothed by 0.1 eV, has a peak of 11 at 3.9 eV.", "Light of 589 nm lies above the direct gap, so the index there is the real part of a complex one, which we haven't tested and which can change fast with the wavelength. The mean index doesn't rise from 656 nm to 486, where it is 2.99 and 2.96, so it has no Abbe number.", "Sunlight (AM1.5G) offers 66.8 mA/cm² above the band gap of 0.45 eV, of which a film 500 nm thick on a mirror, with no reflection at its front, absorbs 62.7. With only the radiative loss of a perfect absorber with that gap, a film's efficiency would be 11.5%.", "Without the coupling, by the same functional and shift, absorption would reach 1 per μm at 1.02 eV, which is 0.13 eV above its band gap of 0.89 eV; the spread between polarisations would be 0.36 eV; at 589 nm the absorption would be 9.4 per μm and the index 3.05; a film's efficiency would be 26.3%."]}, "run_times": {"this_property": ["r²SCAN single point, 2 runs (5 atoms): 3 s (5×5×5 k-mesh) and 5 s (288 k-points) on 4 vCPUs (AMD EPYC).", "r²SCAN single point with band energies, 2 runs (5 atoms, 180 k-points): 4 s (bands at 3 k-points) and 6 s (bands at 113 k-points) on 4 vCPUs (AMD EPYC).", "HSE06 single point (5 atoms, 128 k-points): 6 s on 16 vCPUs (Intel Xeon).", "r²SCAN+SOC single point with band energies (5 atoms, 128 k-points, with a search for the band edges over many further k-points): 6 s on 16 vCPUs (Intel Xeon).", "r²SCAN+SOC ground state and band symmetries (5 atoms, 6×6×6 k-mesh): 16 s on 16 vCPUs (Intel Xeon).", "r²SCAN+SOC single point with independent-particle optics (5 atoms, 432 k-points, 27,648-point k-mesh for the optics, 118 bands): 9.3 min on 16 vCPUs (Intel Xeon).", "r²SCAN single point with independent-particle optics (5 atoms, 432 k-points, 27,648-point k-mesh for the optics, 59 bands): 70 s on 16 vCPUs (Intel Xeon).", "r²SCAN single point with independent-particle optics (5 atoms, 250 k-points, 59 bands, k·p interpolation between the k-points): 49 s on 4 vCPUs (Intel Xeon).", "Together these used 3.0 vCPU-hours."]}}